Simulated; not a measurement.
{"material": "Pm-3m TaIr₃(100) on I4/mcm Cr₅B₃(001)", "family": "joints between two conductors", "design": {"substrate": "Cr5B3", "film": "TaIr3", "fit": 1}, "method": "One abrupt interface between two stoichiometric slabs in vacuum, at 0 K, with the film strained to the substrate. Indices are on the axes of each space group's standard setting. Each crystal was relaxed beforehand in r²SCAN+rVV10 in VASP. The learned potential PET-MAD ranked its faces and endings, and with D3 chose the arrangement, and but for magnetic metals and some other magnets set the film's thinning and inner displacements and each slab's far face, which DFT holds as they are. r²SCAN+rVV10 in our DFT code (PAW, 480 eV, dipole correction) relaxed up to 6 Å on each side of the interface, and the same atoms of each slab alone, for up to three pairs of endings. The values are those of the pair with the highest work of separation less the cost of its two cuts, which is the potential's less what the bare slabs gain in DFT.", "check_against_measurements": {"summary": "The works were compared with published values for 30 pairs. The 6 pairs of solid elements, whose values rest on estimated surface energies, were 0.27 J/m² off (root mean square), but the 24 of a metal on a carbide, nitride or boride, mostly measured as liquid drops and then raised by 28% (the median by which the solid metals' calculated surface energies exceed their liquids' measured surface tensions), were 1.3 J/m² too high on average, and their differences hardly beat predicting none (1.15 against 1.26 J/m²). The work functions of 41 faces, nearly all of elements, were 0.31 eV off, and 0.11 eV too low on average. Works between other compounds, and the distance, are unchecked. About a fifth of the library was added after this comparison: most of its magnets, ordered alloys and semimetals, every crystal of over 24 atoms, and those with Pr, Nd or a noble gas.", "properties": {"work of separation": {"bar": "missed, with an error in a change of 1.18 J/m², against a bar of 0.45 and 1.44 for predicting no change", "least_change_taken_as_resolved": "1.45 J/m²"}, "contact potential": {"bar": "missed, with an error in a change of 0.41 eV, against a bar of 0.30 and 0.82 for predicting no change", "least_change_taken_as_resolved": "0.45 eV"}}}, "warnings": ["Nothing tests how far the two crystals would react in time, or whether this interface could be grown. Other faces, endings or oxygen contents can give very different values."], "substrate": {"formula": "Cr5B3", "space_group": "I4/mcm", "lattice_lengths_A": [5.404, 5.404, 9.836], "face": "(001)", "cells_in_the_ending": 1, "outer_planes_before_relaxing": "Cr₄, Cr₂B₄ at 1.4 Å, Cr₄ at 2.9 Å", "on_the_relaxed_bare_face": "each element's outermost atom lies at a depth of 0.0 Å for Cr and 1.3 Å for B", "bare_work_function_eV": 4.41}, "film": {"formula": "TaIr3", "space_group": "Pm-3m", "lattice_lengths_A": [3.886, 3.886, 3.886], "face": "(100)", "cells_in_the_ending": 1, "outer_planes_before_relaxing": "Ir₂, TaIr at 1.9 Å", "on_the_relaxed_bare_face": "each element's outermost atom lies at a depth of 0.0 Å for Ir and 1.8 Å for Ta", "note": "The lattice lengths are the unstrained crystal's, and the bare levels the strained film's.", "bare_work_function_eV": 5.02}, "fit": "2 cells of TaIr₃(100) on 1 of Cr₅B₃(001), with [01-1] along [100], in 29.2 Å² and 72 atoms; the film is strained by −1.7% and −1.7% in the plane and +1.3% along its normal", "values": {"work_of_separation_J_per_m2": 6.89, "shortest_distance_across_A": 2.45, "contact_potential_eV": 0.61}, "standard_errors": {"work_of_separation_J_per_m2": 0.05, "contact_potential_eV": 0.09, "shortest_distance_across_A": 0.03}, "definitions": {"work_of_separation_J_per_m2": "The energy to part the interface into two relaxed slabs, with the film still strained.", "shortest_distance_across_A": "The shortest distance between an atom of the substrate and one of the film.", "contact_potential_eV": "The film's work function less the substrate's, on the bare faces that join.", "standard_errors": "Rough allowances for tied endings, a field in a slab, charge in r²SCAN's bands or a semimetal's gap on the k-mesh. They aren't statistical, and leave out the method's own error."}, "search": ["the learned potential PET-MAD, with D3's dispersion, relaxed 48 placings of 6 pairs of endings, and has a work of separation of 7.16 J/m² for this one", "Cr₅B₃ ends, before relaxing and in one cell of its face, in Cr₄, Cr₂B₄ at 1.4 Å, Cr₄ at 2.9 Å", "TaIr₃ ends, before relaxing and in one cell of its face, in Ir₂, TaIr at 1.9 Å"], "other_endings": ["in the same DFT with TaIr₃ ending in TaIr, Ir₂ at 1.9 Å, which ranks 0.09 J/m² behind: contact potential +0.78 eV and work of separation 6.79 J/m², with a bare work function of 5.19 eV for TaIr₃ and Ir–Cr nearest across (its joined cell's furthest atom, of Cr, moved 0.10 Å)", "in the same DFT with Cr₅B₃ ending in B₂, Cr₄ at 1.0 Å, Cr₂B₄ at 2.5 Å and TaIr₃ ending in TaIr, Ir₂ at 1.9 Å, which ranks 0.77 J/m² behind: contact potential −0.25 eV and work of separation 6.11 J/m², with a bare work function of 5.44 eV for Cr₅B₃, a bare work function of 5.19 eV for TaIr₃ and Ir–B nearest across (its joined cell's furthest atom, of Ir, moved 0.44 Å)", "another pair of endings ties with the first, in this ranking or in the potential's alone, so its values could have come first"], "bonding": "shortest distance across 2.45 Å (Ir–Cr, the film's atom first); contacts within 1.17 times their covalent radii and 0.7 Å of both atoms' shortest: Ir–Cr 54.8 per nm² at 2.45–3.24 Å", "structure": {"cell_A": [[5.404, 0.0, 0.0], [0.0, 5.404, 0.0], [0.0, 0.0, 38.4]], "symbols": "B B Cr Cr Cr Cr Cr Cr B B B B Cr Cr Cr Cr B B Cr Cr Cr Cr Cr Cr B B B B Cr Cr Cr Cr B B Cr Cr Cr Cr Cr Cr B B B B Cr Cr Cr Cr Ta Ir Ir Ir Ta Ir Ir Ir Ta Ir Ir Ir Ta Ir Ir Ir Ta Ir Ir Ir Ta Ir Ir Ir", "substrate_atoms": 48, "positions_from_the_learned_potential_A": [[2.7, 2.7, 6.67], [0.0, 0.0, 6.67], [0.97, 3.68, 7.28], [1.73, 0.97, 7.28], [4.43, 1.73, 7.28], [3.67, 4.43, 7.28], [5.4, 0.0, 8.83], [2.7, 2.7, 8.83], [3.33, 0.62, 8.69], [2.08, 4.78, 8.69], [4.78, 3.33, 8.69], [0.62, 2.08, 8.69], [4.48, 1.78, 10.18], [3.63, 4.48, 10.18], [0.92, 3.63, 10.18], [1.78, 0.93, 10.18], [5.4, 5.4, 11.2], [2.7, 2.7, 11.2], [3.63, 0.93, 12.22], [4.48, 3.63, 12.22], [1.78, 4.48, 12.22], [0.93, 1.78, 12.22], [2.7, 2.7, 13.66], [5.4, 5.4, 13.66], [0.64, 3.34, 13.66], [4.77, 2.06, 13.66], [2.06, 0.64, 13.66], [3.34, 4.77, 13.66], [1.78, 4.48, 15.1], [0.93, 1.78, 15.1], [3.63, 0.93, 15.1], [4.48, 3.63, 15.1], [2.7, 2.7, 16.12], [0.0, 5.4, 16.12], [0.93, 3.63, 17.14], [1.77, 0.93, 17.14], [4.48, 1.77, 17.14], [3.63, 4.47, 17.14], [0.0, 5.4, 18.58], [2.7, 2.7, 18.56], [3.32, 0.62, 18.58], [2.08, 4.78, 18.58], [4.79, 3.32, 18.6], [0.62, 2.08, 18.6], [4.4, 1.71, 20.0], [3.66, 4.43, 19.99], [1.0, 3.7, 20.0], [1.74, 0.97, 19.98], [1.35, 1.35, 31.73], [1.35, 4.05, 31.71], [2.7, 5.4, 29.8], [5.4, 5.4, 29.8], [1.35, 1.35, 27.78], [1.35, 4.05, 27.82], [2.7, 5.4, 25.87], [5.4, 5.4, 25.84], [1.31, 1.38, 23.85], [1.38, 4.08, 23.89], [2.7, 5.4, 21.99], [5.4, 5.4, 21.78], [4.05, 4.05, 31.73], [4.05, 1.35, 31.71], [5.4, 2.7, 29.8], [2.7, 2.7, 29.8], [4.05, 4.05, 27.78], [4.05, 1.35, 27.82], [5.4, 2.7, 25.85], [2.7, 2.7, 25.84], [4.08, 4.02, 23.85], [4.02, 1.31, 23.89], [5.4, 2.7, 21.99], [2.7, 2.7, 21.79]], "relaxed_positions_A": [[2.7, 2.7, 6.67], [0.0, 0.0, 6.67], [0.97, 3.68, 7.28], [1.73, 0.97, 7.28], [4.43, 1.73, 7.28], [3.67, 4.43, 7.28], [5.4, 0.0, 8.83], [2.7, 2.7, 8.83], [3.33, 0.62, 8.69], [2.08, 4.78, 8.69], [4.78, 3.33, 8.69], [0.62, 2.08, 8.69], [4.48, 1.78, 10.18], [3.63, 4.48, 10.18], [0.92, 3.63, 10.18], [1.78, 0.93, 10.18], [5.4, 5.4, 11.2], [2.7, 2.7, 11.2], [3.63, 0.93, 12.22], [4.48, 3.63, 12.22], [1.78, 4.48, 12.22], [0.93, 1.78, 12.22], [2.7, 2.7, 13.66], [5.4, 5.4, 13.66], [0.64, 3.34, 13.66], [4.77, 2.06, 13.66], [2.06, 0.64, 13.66], [3.34, 4.77, 13.66], [1.78, 4.48, 15.1], [0.93, 1.78, 15.1], [3.63, 0.93, 15.1], [4.48, 3.63, 15.1], [2.7, 2.7, 16.13], [-0.0, 5.4, 16.13], [0.92, 3.62, 17.16], [1.78, 0.93, 17.15], [4.48, 1.78, 17.16], [3.63, 4.48, 17.15], [-0.0, 5.4, 18.57], [2.7, 2.7, 18.56], [3.32, 0.62, 18.59], [2.08, 4.78, 18.59], [4.79, 3.32, 18.63], [0.62, 2.08, 18.63], [4.39, 1.69, 20.02], [3.67, 4.44, 19.98], [1.01, 3.71, 20.02], [1.74, 0.97, 19.98], [1.35, 1.35, 31.75], [1.35, 4.05, 31.73], [2.7, 5.4, 29.82], [5.4, 5.4, 29.82], [1.35, 1.35, 27.8], [1.35, 4.05, 27.84], [2.7, 5.4, 25.89], [5.4, 5.4, 25.86], [1.33, 1.37, 23.87], [1.38, 4.08, 23.9], [2.7, 5.4, 22.01], [5.4, 5.4, 21.79], [4.06, 4.05, 31.75], [4.05, 1.35, 31.73], [5.4, 2.7, 29.82], [2.7, 2.7, 29.82], [4.05, 4.05, 27.8], [4.05, 1.35, 27.84], [5.4, 2.7, 25.85], [2.7, 2.7, 25.86], [4.08, 4.03, 23.87], [4.02, 1.32, 23.9], [5.4, 2.7, 22.02], [2.7, 2.7, 21.8]], "largest_force_eV_per_A": 0.022}, "run_times": ["structure search with the learned potential PET-MAD and D3 (72 atoms): 148 s on 16 vCPUs (AMD EPYC).", "r²SCAN+rVV10 relaxation of a slab in our DFT code, 7 runs (24 to 72 atoms): 27 to 245 s each on 16 vCPUs (AMD EPYC).", "r²SCAN+rVV10 single point of a slab in our DFT code, 7 runs (24 to 72 atoms): 30 to 147 s each on 16 vCPUs (AMD EPYC)."]}